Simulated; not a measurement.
{"formula": "Pd2GaAl", "space_group": "P2_1", "property": "optical response and colour of a metal", "method": {"name": "r²SCAN", "program": "dft", "known_error": "In our tests on 21 metals, its reflectance near 633 nm missed the measured one by 4 percentage points in the median, but by 19 to 28 in copper, TiN and AuAl₂, and in an earlier test by 38 in VN."}, "notes": ["The spectrum is that of independent particles, without local fields or spin–orbit coupling. The free electrons' damping isn't calculated, but taken as 0.1 eV. The transitions between bands are smeared by 0.1 eV, and their lifetimes, which would smooth peaks and dips, are left out.", "A reflectance is a flat surface's at normal incidence, and the colour is that of its mirror reflection in daylight. They and ε are means over polarisations. The film is free-standing and has that mean ε, and the sunlight is AM1.5G. The sphere is far smaller than the wavelength, and a value for a range is a mean over photon energy.", "The lowest plasmon is taken as the first energy at which ε₁ rises through zero with an ε₂ under 2, or under 5 if that zero is sharp. The strongest peak of energy loss can lie far higher. Over 8 eV ε₁ often grazes zero, so the plasmon can be many eV wide, and another zero could have counted. Its energy hasn't been tested against measurement."], "structure": {"cell": {"a": 4.878, "b": 4.888, "c": 4.878, "beta": 89.94}, "sites": [["Pd", "2a", 0.1047, 0, 0.1468], ["Pd", "2a", 0.3939, 0.2097, 0.6448], ["Ga", "2a", 0.4029, 0.698, 0.8409], ["Al", "2a", 0.0925, 0.5096, 0.3446]], "relaxed_in": "r²SCAN", "starting_structure": "a calculated one from the Open Quantum Materials Database"}, "values": {"unscreened_plasma_energy_of_free_electrons_eV": 4.38, "least_unscreened_plasma_energy_over_polarisations_eV": 4.28, "polarisation_of_plasmon_and_onset": "none, as they are those of the mean ε", "lowest_plasmon_eV": 17.73, "interband_onset_eV": null, "reflectance_percent": {"450 nm": 51, "550 nm": 55, "633 nm": 52, "650 nm": 52}, "permittivity_at_633_nm": {"ε1": 2.1, "ε2": 20}, "interband_ε2": {"0.5 eV": 22, "0.75 eV": 48, "1 eV": 35, "1.25 eV": 26, "1.5 eV": 23, "2 eV": 21, "3 eV": 13, "5 eV": 6.7}, "colour_CIELAB": {"L*": 79, "a*": -2, "b*": 3, "C*": 4}, "sunlight_absorbed_by_an_opaque_piece_percent": 43, "daylight_through_a_10_nm_film_percent": 22, "width_of_hyperbolic_range_eV": 0.0, "absorption_of_a_small_sphere_in_water_um2_per_um3": {"400 to 700 nm": 16, "700 to 1350 nm": 5.5}, "mean_interband_ε2_from_800_to_2500_nm": 32}, "ground_state": {"method": "r²SCAN", "program": "dft", "energy_above_hull_meV_per_atom": 2, "magnetic_order": "none"}, "notes_on_the_results": {"notes": ["The free electrons' plasma energy is 4.38 eV (4.5 at 42° from c, 4.4 along b and 4.3 at 42° from a). The mean ε₁ first rises through zero at 0.62 eV, but with an ε₂ of 40 that is too damped to count as a plasmon. The lowest zero that is sharp, or has little loss, is the plasmon at 17.73 eV.", "Up to 8 eV, the mean ε₂ of the transitions between bands has a local peak of 47 at 0.8 eV. It is already over 1 at 0.3 eV, the lowest energy that is looked at, so no onset is given. A clear window, in which it stays under 1 just above the plasmon, is looked for only where the plasmon lies under 5 eV.", "At 633 nm, depending on the polarisation, the reflectance runs from 50 to 53%, a contrast of 3 points.", "The absorption of a small sphere of it in water has no strong, clear peak between 0.5 and 5 eV, but rises to 69 μm² per μm³ by 5 eV. The sphere's plasmon needs ε₁ near −3.5 and a small ε₂.", "From 1.39 eV to 1.86 eV, ε₁ is negative for one polarisation and positive for another, and that is the widest of several such stretches. But to count as hyperbolic it has to be larger in size than ε₂ in both, and no such range is 0.05 eV wide. Within that stretch it comes nearest at 1.53 eV, where ε is −1.1 + 23i at 39° from a and 1.0 + 23i at 39° from c."]}, "run_times": {"this_property": ["r²SCAN single point with independent-particle optics (8 atoms, 500 k-points, 111 bands, k·p interpolation between the k-points): 3.1 min on 4 vCPUs (AMD EPYC)."]}}